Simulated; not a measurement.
{"material": "amorphous Ga₃₀Ge₁₄As₆Te₅₀", "nominal_atomic_percent": {"As": 6.0, "Ga": 30.0, "Ge": 14.0, "Te": 50.0}, "how_its_cells_were_made": "A learned potential (a NEP) cooled 6 melts of about 100 atoms (starting temperature 1200 K) at 0.7 K/ps, under 0.3 GPa, and another, PET-MAD, annealed them. VASP, in r²SCAN+rVV10 without spin, then relaxed each glass's atoms and volume at 0 K. The melts were cooled under a load, which was chosen to bring six trial glasses near their measured densities. So fast a quench leaves more disorder than a real glass has, and the composition may really crystallise or unmix.", "cell": "Number 5 of 6. One cell's values scatter about the glass's.", "atoms_in_the_cell": {"As": 6, "Ga": 30, "Ge": 14, "Te": 50}, "structure": {"method": "A learned potential's quench, last relaxed in r²SCAN+rVV10 by our DFT code.", "cubic_cell_side_angstrom": 14.596, "positions_angstrom": {"As": [[1.0, 12.6, 0.34], [12.22, 10.22, 1.66], [5.85, 9.36, 3.43], [8.0, 12.9, 3.27], [13.98, 9.1, 3.01], [5.73, 2.8, 11.43]], "Ga": [[2.46, 6.59, 1.22], [1.83, 6.33, 5.75], [4.9, 3.37, 13.68], [5.66, 7.13, 7.04], [12.52, 13.05, 10.86], [14.34, 11.11, 4.44], [12.12, 8.35, 0.12], [8.05, 2.25, 10.82], [0.1, 2.59, 14.59], [7.93, 14.28, 14.42], [5.99, 11.53, 12.96], [10.88, 1.99, 1.46], [8.71, 12.99, 9.87], [9.35, 7.84, 6.47], [1.86, 3.07, 3.54], [9.15, 5.71, 14.19], [1.81, 14.1, 5.98], [10.16, 13.5, 4.23], [2.19, 5.32, 8.76], [10.61, 5.68, 3.04], [7.39, 3.54, 2.29], [1.92, 9.46, 6.91], [9.45, 10.43, 12.71], [5.53, 5.24, 10.98], [11.52, 5.19, 9.37], [2.66, 10.8, 0.77], [14.15, 2.69, 10.49], [3.59, 13.28, 7.56], [13.89, 3.18, 6.59], [5.49, 1.13, 4.56]], "Ge": [[8.4, 5.7, 8.76], [1.26, 8.84, 1.39], [4.56, 1.88, 9.3], [2.44, 13.13, 12.79], [12.35, 13.84, 7.58], [9.33, 12.6, 1.14], [7.87, 14.21, 7.77], [11.47, 4.85, 13.27], [14.27, 11.33, 13.33], [5.53, 9.36, 5.98], [2.65, 4.0, 12.88], [5.18, 2.94, 1.46], [8.07, 10.54, 3.8], [10.52, 9.74, 3.38]], "Te": [[11.47, 3.92, 7.17], [7.21, 2.13, 8.28], [10.93, 11.76, 9.2], [4.51, 13.9, 9.92], [1.37, 1.77, 12.23], [4.48, 7.68, 14.52], [4.81, 0.5, 2.14], [5.92, 13.51, 6.03], [8.12, 10.24, 6.5], [3.12, 1.87, 5.56], [6.26, 5.76, 13.54], [12.51, 6.01, 1.22], [14.56, 8.69, 13.56], [1.17, 2.92, 8.44], [0.09, 4.78, 4.57], [1.6, 12.77, 3.76], [3.52, 10.56, 12.73], [3.71, 4.81, 2.79], [7.72, 2.41, 4.56], [11.62, 14.21, 2.16], [7.72, 10.45, 0.11], [10.51, 8.0, 12.7], [5.48, 14.02, 13.45], [10.08, 0.39, 6.44], [7.52, 10.86, 10.81], [8.56, 2.32, 0.22], [9.15, 0.11, 11.83], [11.68, 12.25, 13.27], [10.36, 7.6, 8.94], [11.59, 11.46, 5.09], [7.7, 5.94, 5.9], [2.62, 8.48, 4.56], [0.4, 12.08, 10.86], [2.99, 5.98, 11.15], [12.23, 0.95, 9.89], [14.46, 10.94, 7.08], [8.17, 6.13, 2.18], [6.39, 7.32, 9.65], [4.0, 5.11, 6.84], [12.23, 2.26, 13.77], [4.81, 11.43, 2.27], [9.53, 4.41, 11.11], [4.1, 10.57, 7.92], [0.84, 1.26, 2.01], [0.78, 5.15, 14.26], [13.96, 0.71, 5.71], [0.62, 7.27, 7.98], [11.35, 7.59, 4.78], [11.26, 3.27, 3.67], [13.5, 5.18, 11.07]]}}, "density": {"method": "The volume that VASP's r²SCAN+rVV10 gave after the learned potential's quench.", "known_error": "It was about 4% under the measured density in 32 chalcogenide glasses and films.", "g_per_cm3": 5.31}, "thermal_conductivity": {"method": "Calculated by the harmonic theory of Allen and Feldman, in r²SCAN+rVV10 without spin, by our plane-wave PAW DFT code. That relaxed the cell's atoms again at its volume, to 0.003 eV/Å, and found its force constants by perturbation theory, at 420 eV and Γ. They were interpolated to 4×4×4 wavevectors, with the long-ranged forces of the Born charges. A mode's diffusivity sums its couplings to the others by the heat flux, and we gave that sum's delta function a Gaussian's standard deviation of 0.37 meV, which is four spacings of the lower half of the modes. The modes have Bose–Einstein statistics, and the structure is frozen at every temperature. Anharmonicity, the long free paths of sound waves, any electrons' heat and a film's interfaces are left out.", "known_error": "It usually reads low, and it failed its check on changes. For about 35 chalcogenide glasses and films at room temperature, it gave a median of about 0.75 of the measured value, and 0.6 to 1.15 for eight in ten. Most bulk selenides read about 0.7, as did Ge₂Sb₂Te₅, the best-measured film, while one laboratory's films and two Te-rich glasses mostly read high. It followed the changes among bulk Ge–Ga–Se glasses, but among like tellurides it did worse than assuming none. Other temperatures are unchecked, and many such glasses soften or crystallise below 600 K.", "at_300_k_w_per_m_k": 0.172, "along_x_y_and_z_at_300_k_w_per_m_k": [0.188, 0.15, 0.177], "by_temperature_w_per_m_k": {"100 K": 0.157, "150 K": 0.165, "200 K": 0.169, "250 K": 0.171, "300 K": 0.172, "400 K": 0.173, "500 K": 0.173, "600 K": 0.173}}, "dielectric_response": {"method": "Perturbation theory in r²SCAN+rVV10 by our DFT code, on one shifted k-point, with the ions' part from the harmonic modes at Γ. One soft mode can dominate that part in a cell.", "known_error": "These weren't checked against measurements, and defect levels in a quenched cell's gap can inflate them. In 99 chalcogenide cells the electronic constant was a median 6% above that of a method in VASP, and the static one 9%. In this cell, the program warned that the k-points may be too few for this response.", "electronic_dielectric_constant": 14.3, "static_dielectric_constant": 21.6, "mean_born_charges_e": {"As": -0.87, "Ga": 2.31, "Ge": 1.89, "Te": -1.81}}, "run_times": ["r²SCAN+rVV10 relaxation, perturbation theory with a field and Allen–Feldman sums in our DFT code (100 atoms): 3,782 s on 16 vCPUs (AMD EPYC)."]}